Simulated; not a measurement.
{"material": "amorphous Zr₀.₉Sc₀.₁O₁.₉₅ on 4H-SiC", "family": "amorphous insulators on GaN and silicon carbide", "design": {"channel": "4H-SiC", "host": "Zr", "guest": "Sc", "share": 0.1, "nitrogen": 0}, "what": "one cell of amorphous Zr₀.₉Sc₀.₁O₁.₉₅", "formula": "Sc4Zr31O68", "method": "Quenched from the melt with the learned potential PET-MAD, which also gave the vibrations, and relaxed with its cell in r²SCAN (our DFT code). The gap with vibrations is from one snapshot, so its difference from the gap at rest is noisy. A gap is at Γ. It passes over one filled level for every 20 anions, and up to as many empty ones that are spread over fewer than ten atoms. The optical permittivity is from r²SCAN in VASP.", "check_against_measurements": {"summary": "Barriers for holes were compared with 18 photoemission values from three groups, mostly of simple oxides on GaN. A change of insulator within one group's values was 0.63 eV off, against 1.03 eV for predicting no change, but among the metal oxides alone it was hardly better than predicting no change. Barriers for electrons failed the same check (1.6 eV off, no better than no change), and oxynitrides, the interface's own dipole and the other properties are unchecked.", "properties": {"barrier for holes": {"bar": "missed, with an error in a change of 0.63 eV, where 0.5 was allowed and predicting no change gives 1.03", "least_change_taken_as_resolved": "0.65 eV"}}, "failed": {"barrier for electrons": "an error in a change of 1.63 eV, against a bar of 0.50 and 1.60 for predicting no change"}}, "known_limit": "Against 12 measured cases on GaN and SiC, ten of this method's conduction edges were within about 0.8 eV, as often high as low. MgO's was about 3 eV too low, and that of an oxide of Al and Ti 1.5 eV too high. So a change in the barrier for electrons between insulators was no better than predicting none.", "caveats": ["By our own rule, a cell is partly crystallised if its cations' strongest Bragg peak is over half a perfect crystal's. Glassy ones have 0.15 to 0.4 of it, and some lie between.", "The hybrid's gaps of these glasses can miss those of real films by about 2 eV either way. Silica's is 9.9 eV against a measured 8.9 (Afanas'ev and Stesmans, 2000), and MgO's barriers on GaN are 2.3 eV for holes and 0.1 for electrons, against a measured 1.2 and 2.8 (Supardan and colleagues, 2019)."], "quench_ps": 14.4, "partly_crystallised": false, "density_g_cm3": 4.878, "optical_permittivity_zz": 4.35, "gap_ev": {"r2scan": 4.137, "hse06": 5.21, "dielectric_dependent_pbe0": 5.788, "dielectric_dependent_pbe0_with_vibrations": 5.716}, "cations": {"Sc": {"anions_around": 5.75, "median_bond_angstrom": 2.085}, "Zr": {"anions_around": 6.226, "median_bond_angstrom": 2.115}}, "largest_force_left_ev_angstrom": 0.042, "structure_from_learned_potential": {"lattice_angstrom": [[11.187, 0.0, 0.0], [0.0, 11.187, 0.0], [0.0, 0.0, 11.187]], "sites_fractional": [["O", 0.7885, 0.585, 0.518], ["O", 0.5026, 0.5927, 0.1376], ["O", 0.8745, 0.8072, 0.6674], ["Zr", 0.8842, 0.1196, 0.8892], ["O", 0.6486, 0.4071, 0.6696], ["O", 0.1968, 0.6946, 0.6697], ["Zr", 0.5009, 0.2665, 0.3946], ["O", 0.4462, 0.3892, 0.2576], ["O", 0.8651, 0.296, 0.5341], ["Zr", 0.8359, 0.4416, 0.6221], ["O", 0.7892, 0.7086, 0.2519], ["O", 0.5865, 0.6696, 0.3278], ["O", 0.6931, 0.2934, 0.038], ["Sc", 0.4141, 0.145, 0.6376], ["O", 0.9717, 0.9005, 0.242], ["Zr", 0.0897, 0.2591, 0.0355], ["O", 0.4822, 0.2237, 0.1001], ["Zr", 0.2125, 0.7312, 0.8408], ["O", 0.4877, 0.3124, 0.8767], ["Zr", 0.6717, 0.0155, 0.7358], ["Zr", 0.3288, 0.6291, 0.0871], ["O", 0.355, 0.5618, 0.4916], ["Zr", 0.6389, 0.1113, 0.1211], ["O", 0.011, 0.681, 0.8405], ["O", 0.0461, 0.1375, 0.3697], ["Zr", 0.739, 0.5591, 0.342], ["O", 0.3317, 0.1989, 0.3411], ["O", 0.75, 0.0542, 0.5809], ["O", 0.9011, 0.4848, 0.2804], ["O", 0.2243, 0.5759, 0.9283], ["Zr", 0.2083, 0.0852, 0.4295], ["O", 0.1291, 0.4492, 0.423], ["Zr", 0.465, 0.4812, 0.6183], ["O", 0.6296, 0.5043, 0.9418], ["Zr", 0.4271, 0.8756, 0.9865], ["O", 0.5794, 0.7698, 0.9769], ["O", 0.2711, 0.241, 0.0038], ["Zr", 0.5664, 0.6572, 0.8306], ["Sc", 0.096, 0.8261, 0.3565], ["O", 0.7996, 0.9588, 0.8582], ["Sc", 0.3225, 0.2874, 0.1738], ["Zr", 0.6635, 0.3524, 0.8378], ["Zr", 0.1692, 0.5386, 0.5707], ["Zr", 0.1518, 0.0938, 0.7244], ["O", 0.2926, 0.2044, 0.7733], ["Zr", 0.1392, 0.9633, 0.0045], ["O", 0.7325, 0.1821, 0.8152], ["O", 0.1596, 0.3741, 0.1643], ["Zr", 0.9302, 0.13, 0.5305], ["Zr", 0.6642, 0.0131, 0.4099], ["Zr", 0.9946, 0.4956, 0.8625], ["Zr", 0.0471, 0.8086, 0.6274], ["O", 0.6719, 0.8479, 0.4696], ["O", 0.2755, 0.4453, 0.6831], ["O", 0.2786, 0.5838, 0.2465], ["O", 0.0677, 0.6812, 0.2267], ["O", 0.4393, 0.3059, 0.561], ["O", 0.9227, 0.2867, 0.9619], ["O", 0.6228, 0.8442, 0.7311], ["O", 0.9508, 0.2669, 0.1825], ["O", 0.0746, 0.6979, 0.4838], ["O", 0.9423, 0.5197, 0.0387], ["O", 0.6876, 0.4534, 0.2011], ["O", 0.3686, 0.4481, 0.0382], ["O", 0.1231, 0.3725, 0.8836], ["O", 0.0107, 0.499, 0.6651], ["Zr", 0.4474, 0.5579, 0.3351], ["O", 0.2353, 0.7999, 0.0217], ["O", 0.8387, 0.4244, 0.803], ["O", 0.6267, 0.1754, 0.2929], ["O", 0.4305, 0.7996, 0.1461], ["O", 0.3934, 0.7563, 0.8488], ["O", 0.9878, 0.863, 0.9967], ["O", 0.5727, 0.4526, 0.4311], ["O", 0.0503, 0.9419, 0.5132], ["O", 0.13, 0.9014, 0.7799], ["O", 0.8316, 0.0719, 0.3721], ["O", 0.5607, 0.6391, 0.6368], ["O", 0.7864, 0.7457, 0.031], ["O", 0.0754, 0.1088, 0.9071], ["O", 0.819, 0.0832, 0.0804], ["Zr", 0.6239, 0.763, 0.1597], ["Zr", 0.3084, 0.3982, 0.8629], ["O", 0.107, 0.0885, 0.1304], ["O", 0.2803, 0.0368, 0.5955], ["O", 0.5392, 0.0222, 0.9992], ["O", 0.5094, 0.0811, 0.7673], ["Zr", 0.8413, 0.3885, 0.1142], ["O", 0.6408, 0.9402, 0.2205], ["Zr", 0.547, 0.4123, 0.0813], ["Zr", 0.084, 0.5018, 0.2681], ["Zr", 0.9294, 0.7578, 0.1417], ["Sc", 0.4167, 0.1502, 0.9263], ["O", 0.9557, 0.1007, 0.7171], ["O", 0.1081, 0.1798, 0.5748], ["O", 0.5226, 0.0997, 0.4874], ["O", 0.4455, 0.523, 0.7977], ["Zr", 0.9419, 0.0867, 0.23], ["O", 0.2267, 0.9357, 0.3409], ["O", 0.7476, 0.6572, 0.7886], ["Zr", 0.7074, 0.7412, 0.6033], ["Zr", 0.8533, 0.7832, 0.8646], ["O", 0.3037, 0.005, 0.9371]]}, "structure_after_r2scan": {"lattice_angstrom": [[11.187, -0.032, 0.313], [-0.032, 11.04, -0.064], [0.313, -0.064, 11.298]], "sites_fractional": [["O", 0.7965, 0.587, 0.5145], ["O", 0.5004, 0.5955, 0.143], ["O", 0.8867, 0.8071, 0.6724], ["Zr", 0.8794, 0.1278, 0.8915], ["O", 0.6551, 0.4085, 0.6653], ["O", 0.203, 0.7001, 0.669], ["Zr", 0.4958, 0.2629, 0.3912], ["O", 0.4447, 0.3893, 0.2609], ["O", 0.8705, 0.2977, 0.5321], ["Zr", 0.8428, 0.4456, 0.6201], ["O", 0.7832, 0.7061, 0.2468], ["O", 0.579, 0.6769, 0.3285], ["O", 0.6946, 0.2963, 0.04], ["Sc", 0.4144, 0.1394, 0.6378], ["O", 0.9652, 0.892, 0.2401], ["Zr", 0.0901, 0.2589, 0.0364], ["O", 0.4808, 0.2239, 0.0981], ["Zr", 0.2176, 0.7225, 0.8415], ["O", 0.4845, 0.3081, 0.8681], ["Zr", 0.6741, 0.0167, 0.7428], ["Zr", 0.3262, 0.6301, 0.0936], ["O", 0.3571, 0.564, 0.497], ["Zr", 0.638, 0.1118, 0.119], ["O", 0.0158, 0.6731, 0.8459], ["O", 0.0458, 0.1301, 0.3634], ["Zr", 0.7297, 0.5616, 0.3471], ["O", 0.33, 0.1976, 0.3392], ["O", 0.7469, 0.0532, 0.5844], ["O", 0.896, 0.4826, 0.2849], ["O", 0.2383, 0.5746, 0.9342], ["Zr", 0.2058, 0.0811, 0.4273], ["O", 0.1278, 0.4479, 0.4326], ["Zr", 0.4718, 0.4838, 0.6147], ["O", 0.6246, 0.5051, 0.9409], ["Zr", 0.4246, 0.874, 0.985], ["O", 0.5755, 0.765, 0.9765], ["O", 0.2723, 0.2435, 0.0042], ["Zr", 0.57, 0.6598, 0.827], ["Sc", 0.0884, 0.823, 0.3515], ["O", 0.8049, 0.96, 0.8594], ["Sc", 0.3203, 0.2921, 0.1732], ["Zr", 0.659, 0.3569, 0.8325], ["Zr", 0.1765, 0.538, 0.5758], ["Zr", 0.1458, 0.1047, 0.7181], ["O", 0.288, 0.2061, 0.7686], ["Zr", 0.1342, 0.9609, 0.9865], ["O", 0.7254, 0.1822, 0.825], ["O", 0.1547, 0.3744, 0.169], ["Zr", 0.9282, 0.1281, 0.5284], ["Zr", 0.6631, 0.0065, 0.4063], ["Zr", 0.987, 0.4852, 0.8647], ["Zr", 0.0596, 0.8144, 0.6281], ["O", 0.6904, 0.8428, 0.4679], ["O", 0.2794, 0.45, 0.6882], ["O", 0.2755, 0.5814, 0.2546], ["O", 0.0662, 0.6756, 0.2273], ["O", 0.4458, 0.3036, 0.5623], ["O", 0.926, 0.3024, 0.9637], ["O", 0.6296, 0.8416, 0.7364], ["O", 0.9472, 0.2629, 0.1799], ["O", 0.0823, 0.6997, 0.4863], ["O", 0.931, 0.5336, 0.042], ["O", 0.6848, 0.4606, 0.2024], ["O", 0.3721, 0.4465, 0.0444], ["O", 0.1263, 0.3771, 0.8887], ["O", 0.0149, 0.4974, 0.6717], ["Zr", 0.4423, 0.5617, 0.3356], ["O", 0.2313, 0.7992, 0.0159], ["O", 0.8369, 0.4155, 0.7986], ["O", 0.6267, 0.1777, 0.2886], ["O", 0.4179, 0.7982, 0.1429], ["O", 0.397, 0.761, 0.8421], ["O", 0.9844, 0.8555, 0.9976], ["O", 0.5719, 0.4589, 0.4286], ["O", 0.0489, 0.9472, 0.5136], ["O", 0.1307, 0.9062, 0.7868], ["O", 0.8271, 0.0759, 0.3731], ["O", 0.572, 0.6405, 0.6338], ["O", 0.7806, 0.7472, 0.0322], ["O", 0.0693, 0.1161, 0.903], ["O", 0.8194, 0.0845, 0.0786], ["Zr", 0.6219, 0.7603, 0.1566], ["Zr", 0.3131, 0.3985, 0.8646], ["O", 0.1022, 0.0838, 0.1192], ["O", 0.2752, 0.037, 0.5915], ["O", 0.5423, 0.0201, 0.9968], ["O", 0.5066, 0.0754, 0.7649], ["Zr", 0.8404, 0.3911, 0.1198], ["O", 0.636, 0.9389, 0.2222], ["Zr", 0.5498, 0.4154, 0.0861], ["Zr", 0.0806, 0.499, 0.2816], ["Zr", 0.9278, 0.7422, 0.1369], ["Sc", 0.4213, 0.1485, 0.9292], ["O", 0.9508, 0.1096, 0.7173], ["O", 0.1056, 0.1847, 0.5676], ["O", 0.5176, 0.0929, 0.4804], ["O", 0.4533, 0.5207, 0.7944], ["Zr", 0.9416, 0.0808, 0.2283], ["O", 0.2235, 0.9298, 0.3367], ["O", 0.754, 0.6539, 0.7875], ["Zr", 0.7226, 0.7443, 0.6048], ["Zr", 0.8584, 0.7821, 0.8674], ["O", 0.3066, 0.0068, 0.9406]]}, "run_times": ["r²SCAN and HSE06 on the channel's crystal in our DFT code (8 atoms): 8 s on 16 vCPUs (Intel Xeon).", "melt, quench and vibrations of the glass with PET-MAD, 6 runs (103 atoms): 1,187 to 2,094 s each on 4 vCPUs (AMD EPYC, Intel Xeon).", "r²SCAN relaxation of the glass in our DFT code, 6 runs (103 atoms): 127 to 1,680 s each on 16 vCPUs (AMD EPYC, Intel Xeon).", "levels of the glass in our DFT code, once with HSE06 and twice with dielectric-dependent PBE0, 6 runs (103 atoms): 206 to 635 s each on 16 vCPUs (AMD EPYC, Intel Xeon).", "melt and quench of the insulator on the channel with PET-MAD, 10 runs (283 atoms): 1,147 to 2,979 s each on 16 vCPUs (AMD EPYC).", "r²SCAN relaxation of the stack in our DFT code, 10 runs (379 atoms): 227 to 601 s each on 16 vCPUs (Intel Xeon)."]}